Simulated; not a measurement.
{"formula": "KEuFeO3", "space_group": "Cmcm", "property": "relaxed structure and formation energy", "method": {"name": "r²SCAN+U (U = 2.5 eV on Fe)", "program": "dft", "known_error": "On oxides and halides with a U in our tests, it missed measured formation enthalpies by 0.03 eV per atom and volumes by 1% on average. Its competing phases and elements may have used any of our builds. Put on one zero, their energies agreed within 0.13 meV per atom in nine of ten, but about one magnetic run in fifty ended in another state."}, "notes": ["The hull is built from a list of measured and predicted phases of these elements, in the same method. Most of those were relaxed by a learned potential and then loosely by DFT, which in a few left the potential's cell as it was.", "The energies of the metals with a U, and of O₂, F₂ and Cl₂, each have a shift that is fitted to measured formation enthalpies.", "The states at the Fermi level are averaged over about 0.1 eV.", "A label such as O1 counts that element's sites, in the structure's order.", "The formation energy is relative to bcc K, distorted bcc Eu (antiferromagnetic in r²SCAN), Fe's fitted energy and O₂'s fitted energy.", "r²SCAN can make the volume of a compound of divalent Eu 5% too small.", "r²SCAN+U can choose the wrong magnetic order, or give one to a crystal that really has none."], "caution": "Some of these results are doubtful; see the notes after them.", "structure": {"cell": {"a": 3.527, "b": 12.077, "c": 10.042}, "sites": [["K", "4c", 0, 0.2497, 0.25], ["Eu", "4a", 0, 0, 0], ["Fe", "4c", 0, 0.5215, 0.25], ["O", "4c", 0, 0.9432, 0.25], ["O", "8f", 0, 0.393, 0.5949]], "relaxed_in": "r²SCAN+U (U = 2.5 eV on Fe)", "before_relaxation": {"source": "a calculated one from the Open Quantum Materials Database", "space_group": "Cmcm", "cell": {"a": 3.494, "b": 11.818, "c": 9.729}, "sites": [["K", "4c", 0, 0.2635, 0.25], ["Eu", "4a", 0, 0, 0], ["Fe", "4c", 0, 0.5372, 0.25], ["O", "4c", 0, 0.9541, 0.25], ["O", "8f", 0, 0.382, 0.591]]}}, "values": {"formation_energy_eV_per_atom": -2.14, "energy_above_hull_meV_per_atom": 153, "band_gap_eV": 0.0, "states_at_fermi_level_per_eV_per_atom": 0.38, "unenhanced_sommerfeld_coefficient_mJ_per_K2_per_mol_of_atoms": 0.9, "density_g_per_cm3": 4.58, "volume_Å3_per_atom": 17.82, "magnetic_order": "ferrimagnetic", "kind_of_order_is_decided_in_this_method": false, "net_moment_μB_per_formula_unit": 2.0, "dimensions_of_bonding": 3, "is_polar": false, "nearest_neighbours_Å": {"Fe–O": 1.87, "Eu–O": 2.39, "K–O": 2.92}, "neighbours": {"K": "6 O (4 at 2.92 and 2 at 2.93 Å) [distorted KO₆ trigonal prism]", "Eu": "6 O (4 at 2.39 and 2 at 2.60 Å) [EuO₆ octahedron, angles 76 to 104°]", "Fe": "4 O (2 at 1.87 and 2 at 2.00 Å) [FeO₄ tetrahedron, angles 105 to 124°]", "O1": "2 Fe at 2.00 Å (124° apart), 2 Eu at 2.60 Å and 2 K at 2.93 Å", "O2": "1 Fe at 1.87 Å, 2 Eu at 2.39 Å and 2 K at 2.92 Å"}, "shortest_distances_of_other_pairs_Å": {"Eu–Fe": 3.08, "K–Fe": 3.27, "K–K": 3.53, "Eu–Eu": 3.53, "Fe–Fe": 3.53, "K–Eu": 3.92}, "lowest_mixture_of_other_formulas": [{"formula": "KFeO2", "space_group": "Pbca", "share_of_atoms": 0.545, "formation_energy_eV_per_atom": -1.802, "structure_is_from": "the Materials Project"}, {"formula": "Eu3O4", "space_group": "Pnma", "share_of_atoms": 0.212, "formation_energy_eV_per_atom": -3.26, "structure_is_from": "the Materials Project"}, {"formula": "K2Eu5O7", "space_group": "R-3m", "share_of_atoms": 0.212, "formation_energy_eV_per_atom": -2.916, "structure_is_from": "our own calculations"}, {"formula": "Fe", "share_of_atoms": 0.03}], "energy_above_that_mixture_meV_per_atom": 153}, "notes_on_the_results": {"notes": ["DFT reaches this structure both by itself and after a learned potential has taken the relaxation's first steps. No distortion of lower symmetry was looked for, except any that an order of spins or orbitals brings, so the crystal may be unstable against one.", "Through its 6 O, Eu shares edges with 2 Eu and 4 Fe, and corners with 2 Eu (Eu–O–Eu 149°). Through its 4 O, Fe shares edges with 4 Eu, and corners with 2 Fe (Fe–O–Fe 124°). That count leaves out K.", "Another structure of this formula, one built by analogy with a form of KBaFeO₃, in space group Cmce, lies 92 meV per atom below the crystal. That structure has a formation energy of −2.232 eV per atom and 15.6 Å³ per atom, and is listed with 24 atoms in its primitive cell. On its own mesh of k-points, that structure's gap is 0.6 eV in r²SCAN+U (a full calculation may find another magnetic order, and a gap that differs by about 1 eV).", "The lowest calculated mixture of competing phases rests on the fitted energy of Fe, with which that metal's compounds are usually off by 0.1 eV for each of its atoms, and seldom by over 0.3. Alloys and other metal-rich compounds of Fe are left out in r²SCAN+U, and one of them might lower the mixture.", "The magnetic order is undecided, since the lowest states are too close to rank with confidence.", "Occupations of the d shells' natural orbitals, out of 1 for each spin, with U = 2.5 eV on Fe: Fe, majority 1.00, 0.99 × 3, 0.98 and minority 0.42, 0.22, 0.20, 0.15, 0.12.", "The electrons with a U may settle in several states, and this is the lowest that a search found in this cell.", "It has no gap, as the valence and conduction bands overlap, by at least 0.26 eV. r²SCAN puts europium's filled 4f states too high, which often closes a gap, and then makes its magnetic order unreliable. In that functional the crystal's electrons nearly fill whole bands, so the real one may well be a semiconductor."]}, "run_times": {"relaxation_and_ground_state": ["The learned potential PET-OMat, first guess at the structure, which DFT may not use (12 atoms): 10 s on 4 vCPUs (Intel Xeon).", "r²SCAN+U single point, 8 runs (12 atoms, spin-polarised): from 9 s (24 k-points, light settings) to 33 s (81 k-points) on 4 vCPUs (Intel Xeon), summing to 3.3 min.", "r²SCAN+U single point, 11 runs (spin-polarised): from 7 s (24 atoms, 72 k-points, light settings) to 69 s (24 atoms, 216 k-points) on 16 vCPUs, summing to 5.5 min.", "r²SCAN+U search for the lowest filling of the orbitals, 3 runs (12 atoms, 12 k-points, spin-polarised, light settings): 17 s to 3.8 min each on 4 vCPUs (Intel Xeon), summing to 5.4 min.", "r²SCAN+U single point, 2 runs (12 atoms, spin-polarised): 1.9 min (81 k-points) and 2.5 min (144 k-points, light settings) on 4 vCPUs (Intel Xeon).", "r²SCAN+U relaxation, 4 runs (spin-polarised, 6 steps): from 10 s (12 atoms, 80 k-points) to 59 s (24 atoms, 96 k-points) on 16 vCPUs, summing to 2.0 min.", "r²SCAN+U single point with band energies, 2 runs (12 atoms, 432 k-points, spin-polarised): 15 s (bands at 187 k-points) and 19 s (bands at 11 k-points) on 16 vCPUs.", "Together these used 3.0 vCPU-hours."]}}